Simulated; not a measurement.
{"formula": "ScFe4As12", "space_group": "Im-3", "property": "orbital make-up of the electronic states", "method": {"name": "r²SCAN, with Löwdin's projections of the states", "program": "our DFT code", "known_error": "In our tests on 61 crystals, our DFT code and VASP agreed within 0.05 eV on a centre and 1 point on a share nine times in ten, but another choice of orbitals often changes a share by 10 to 60% of itself, and typically moves a centre by 0.1 eV, or by 0.3 for an early metal's d and 0.7 for a metal's p."}, "notes": ["Our DFT code projects the states on free atoms' orbitals, made orthogonal by Löwdin's method, and our own script averages over energy, so counts and shares are approximate.", "A shell's centre is the mean energy of the middle 80% of its filled states, over all its element's atoms, and its marks are the means around their 10% and 90% points. Its count includes its share of the bonds, so a formally empty shell has one too.", "Energies are from the Fermi level, and states are counted down to −12 eV, or −17 for Sc 3d, As 4s and As 4p. A shell may have gaps between its marks, so its centre is a mean and needn't be a level. Weight in a distant band can pull a mark far out, and the centre too.", "Densities of states are of both spins, and are converged to about 5%, except beside narrow peaks and in dips. Those at the Fermi level are averaged over about 0.1 eV, so beside a steep edge they take in its tail.", "The rest of the states lies in shells that aren't named, such as most elements' outer s, or in no orbital, as between the atoms. Most metals' empty p shells aren't projected on, so their neighbours' counts and shares take in part of that weight.", "The d shell of Sc is wide enough to take in part of the neighbours' states, so its weight in the filled states and at the Fermi level can be too high.", "The remaining notes are on the crystal's structure and ground state.", "r²SCAN puts the magnetic metals Cr, Fe and Co too low in energy beside many of their compounds, so one that has been made can seem unstable, most of all where that element is among its competing phases.", "r²SCAN can give a metal moments that are too large, or that the real one lacks, and can choose the wrong order."], "caution": "The crystal's structure or ground state is in some doubt; see the notes after the results.", "values": {"filled_shells": {"Sc 3d": {"electrons_per_atom": 1.8, "centre_eV": -2.47, "lower_mark_eV": -8.3, "upper_mark_eV": -0.4}, "Fe 3d": {"electrons_per_atom": 7.0, "centre_eV": -1.66, "lower_mark_eV": -3.9, "upper_mark_eV": -0.4}, "As 4s": {"electrons_per_atom": 1.7, "centre_eV": -10.94, "lower_mark_eV": -13.6, "upper_mark_eV": -5.9}, "As 4p": {"electrons_per_atom": 3.4, "centre_eV": -3.52, "lower_mark_eV": -8.1, "upper_mark_eV": -1.0}}, "states_at_the_fermi_level_per_eV_per_atom": 0.25, "mean_states_per_eV_per_atom_in_ranges_from_the_fermi_level": {"−1.5 to 0 eV": 0.92, "−0.3 to 0 eV": 0.43, "0 to 0.3 eV": 0.18, "0 to 1.5 eV": 0.38}, "shares_at_the_fermi_level_percent": {"Fe 3d": 56, "As 4p": 30, "Sc 3d": 8, "As 4s": 3, "the rest": 4}, "states_at_the_fermi_level_per_eV_per_atom_of_its_element": {"Sc 3d": 0.33, "Fe 3d": 0.59, "As 4s": 0.009, "As 4p": 0.1}}, "structure": {"cell": {"a": 8.265}, "sites": [["Sc", "2a", 0, 0, 0], ["Fe", "8c", 0.25, 0.25, 0.25], ["As", "24g", 0, 0.1524, 0.34]], "relaxed_in": "r²SCAN", "starting_structure": "a calculated one from the Alexandria database"}, "ground_state": {"method": "r²SCAN", "program": "our DFT code", "energy_above_hull_meV_per_atom": 65, "magnetic_order": "antiferromagnetic", "kind_of_order_is_decided_in_this_method": false}, "notes_on_the_results": {"notes": ["Within 1.5 eV of the Fermi level the density of states, per eV and atom and averaged over about 0.1 eV, is highest (1.48) at −1.10 eV. It stays above half of that from −1.88 to −0.28 eV, which reaches beyond those 1.5 eV. Within 1.5 eV of the Fermi level it is lowest (0.037) at +0.40 eV.", "The remaining notes are on the crystal's structure and ground state.", "The magnetic order is undecided, since the lowest states are too close to rank with confidence."]}, "run_times": {"this_property": ["Our DFT code, r²SCAN single point with density of states (34 atoms, 5×5×5 k-mesh, 8×8×8 k-mesh for the density of states, spin-polarised): 3.2 min on 16 vCPUs (Intel Xeon)."]}}